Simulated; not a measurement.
{"formula": "BaSrMnWO6", "space_group": "F-43m", "property": "phonon spectrum", "method": {"name": "harmonic phonons by finite displacements in r²SCAN+U", "program": "Our DFT code for the forces and phonopy 4.13 for the interpolation, with our own scripts for the force constants and sums", "known_error": "In our tests of r²SCAN, 11 of 136 crystals with a measured structure had an imaginary mode, and in 7 crystals whose lowest mode was at 20i to 73i cm⁻¹, VASP's lay within 9 cm⁻¹ of it."}, "notes": ["The force constants are from frozen waves at 4 distinct wavevectors, on a superlattice that is at least 11 Å across.", "Its magnetic state has less symmetry than its space group, as has any distortion that comes with it, which can split modes, and where it makes two kinds of one named point, the softer is listed.", "The LO–TO splitting is from Born charges and ε∞ found by perturbation theory in our DFT code with PBEsol+U, on the crystal as relaxed in PBEsol+U, with a U of 3.9 eV on Mn and 6.2 eV on W, so the longitudinal modes and the highest frequency are less sure than the rest.", "The zone's boundary is listed only where a wave doubles the cell.", "The dispersion's lines are in the reciprocal axes of the conventional cell, and run from Γ up to the wave that doubles the primitive cell. A point with * is interpolated, which is least sure for the lowest branches, and can make a real mode imaginary. At ζ = 0 the longitudinal modes have their shift for that direction. The moments make some equivalent directions unlike. Each line is only one of those, and its indices don't say which.", "A negative frequency is an imaginary one.", "The values leave out spin–orbit coupling.", "The remaining notes are on the crystal's structure and ground state.", "In our tests on oxides of divalent Mn or Ni, the gap in r²SCAN with a U was mostly too narrow, by up to 1.8 eV.", "r²SCAN+U can choose the wrong magnetic order, or give one to a crystal that really has none."], "caution": "Some of these results are doubtful; see the notes after them.", "structure": {"cell": {"a": 8.142}, "sites": [["Ba", "4a", 0, 0, 0], ["Sr", "4b", 0.5, 0.5, 0.5], ["Mn", "4c", 0.25, 0.25, 0.25], ["W", "4d", 0.75, 0.75, 0.75], ["O", "24g", 0.5141, 0.25, 0.25]], "relaxed_in": "r²SCAN+U (U = 1.7 eV on Mn and 3 eV on W)", "starting_structure": "a calculated one from the Materials Project"}, "values": {"has_imaginary_modes": true, "most_imaginary_frequency_cm-1": -114, "most_imaginary_at": "Γ", "highest_frequency_cm-1": 837, "optical_frequencies_at_gamma_cm-1": [-114, -113, -113, 71, 71, 71, 125, 125, 125, 196, 196, 199, 208, 209, 209, 285, 285, 286, 420, 420, 420, 583, 583, 601, 601, 601, 837], "frequencies_at_zone_boundary_cm-1": {"X": [-87, 52, 52, 80, 85, 85, 108, 108, 125, 148, 160, 161, 200, 202, 205, 237, 238, 247, 339, 339, 382, 382, 410, 453, 588, 591, 591, 602, 733, 817], "L": [-43, 46, 46, 70, 70, 76, 107, 107, 108, 121, 121, 159, 190, 211, 211, 228, 250, 250, 312, 312, 399, 399, 403, 448, 545, 545, 626, 626, 761, 824]}, "dispersion_cm-1": {"(ζ, 0, 0)": {"ζ = 0": [-114, -113, -113, 0, 0, 0, 71, 71, 102, 125, 125, 137, 196, 198, 208, 209, 209, 249, 285, 285, 394, 420, 420, 427, 583, 583, 601, 601, 725, 837], "ζ = 1/2*": [-101, 33, 33, 65, 65, 82, 83, 92, 105, 118, 118, 155, 200, 202, 210, 228, 229, 229, 304, 305, 402, 407, 407, 440, 583, 586, 597, 597, 736, 831], "ζ = 1": [-87, 52, 52, 80, 85, 85, 108, 108, 125, 148, 160, 161, 200, 202, 205, 237, 238, 247, 339, 339, 382, 382, 410, 453, 588, 591, 591, 602, 733, 817]}, "(ζ, ζ, 0)": {"ζ = 0": [-114, -113, -113, 0, 0, 0, 71, 71, 102, 125, 125, 137, 196, 199, 208, 209, 209, 249, 285, 286, 394, 420, 420, 427, 583, 583, 601, 601, 725, 837], "ζ = 1/2*": [-50, 52, 55, 71, 82, 88, 92, 94, 118, 125, 131, 149, 203, 209, 213, 220, 245, 268, 296, 318, 377, 404, 419, 443, 544, 584, 598, 626, 751, 825], "ζ = 1": [-87, 52, 52, 80, 85, 85, 108, 108, 125, 148, 160, 161, 200, 202, 205, 237, 238, 247, 339, 339, 382, 382, 410, 453, 588, 591, 591, 602, 733, 817]}, "(ζ, ζ, ζ)": {"ζ = 0": [-114, -113, -113, 0, 0, 0, 71, 71, 102, 125, 125, 137, 196, 199, 208, 209, 209, 249, 285, 286, 394, 420, 420, 427, 583, 583, 601, 601, 725, 837], "ζ = 1/4*": [-88, -58, -58, 53, 53, 74, 74, 87, 100, 124, 124, 130, 200, 205, 206, 235, 236, 242, 289, 290, 398, 412, 412, 438, 561, 562, 616, 616, 741, 833], "ζ = 1/2": [-43, 46, 46, 70, 70, 76, 107, 107, 108, 121, 121, 159, 190, 211, 211, 228, 250, 250, 312, 312, 399, 399, 403, 448, 545, 545, 626, 626, 761, 824]}}, "density_of_states": {"bin_width_cm-1": 50, "percent_of_modes": [2, 16, 16, 2, 16, 5, 5, 5, 8, 0, 1, 6, 6, 0, 2, 1, 3], "percent_imaginary": 4.2}, "mean_frequency_cm-1": null, "zero_point_energy_meV_per_atom": null, "vibrational_entropy_J_per_K_mol_atoms": null, "isochoric_heat_capacity_J_per_K_mol_atoms": null}, "ground_state": {"method": "r²SCAN+U", "program": "our DFT code", "energy_above_hull_meV_per_atom": 19, "magnetic_order": "antiferromagnetic"}, "notes_on_the_results": {"notes": ["There are imaginary modes at 4 of the 4 wavevectors that were calculated. The lowest calculated mode is 114i cm⁻¹ at Γ. It has 100% of its kinetic energy on O. O moves furthest. So the crystal would distort at 0 K, unless zero-point motion prevents it. Heat can make such a structure stable, which harmonic phonons can't show.", "The optical frequencies at Γ are without the shift of the longitudinal modes, which takes none above the highest.", "The sums over the modes don't count as values, since they need every mode to be real. With every imaginary mode, which is 4.2% of all, taken as a real one of the same size, the sums over the zone give a mean frequency of 289 cm⁻¹, a zero-point energy of 53.7 meV per atom, and at 298 K an entropy of 27.3 and a heat capacity of 20.5 J/(K·mol of atoms). The lowest gap in the spectrum runs from 168 to 190 cm⁻¹.", "The forces are those of its calculated antiferromagnetic order at 0 K."]}, "run_times": {"this_property": ["Our DFT code, r²SCAN+U single point (20 atoms, 108 k-points, spin-polarised): 61 s on 4 vCPUs (AMD EPYC).", "Our DFT code, r²SCAN+U single point, 60 runs (spin-polarised): from 23 s (20 atoms, 108 k-points) to 1.7 min (40 atoms, 54 k-points) on 16 vCPUs, summing to 60 min.", "Our DFT code, PBEsol+U single point, 2 runs (20 atoms, spin-polarised): 18 s (32 k-points) and 47 s (196 k-points) on 4 vCPUs (AMD EPYC).", "Our DFT code, PBEsol+U relaxation (20 atoms, 32 k-points, spin-polarised, 5 steps): 14 s on 4 vCPUs (AMD EPYC).", "Our DFT code, PBEsol+U single point with band energies, 2 runs (20 atoms, 196 k-points, spin-polarised): 26 s (bands at 41 k-points) and 26 s (bands at 28 k-points) on 16 vCPUs (AMD EPYC).", "Our DFT code, PBEsol+U DFPT permittivity and Born charges with their ground state (20 atoms, 64 k-points, further k-points of its own for the field's response, spin-polarised): 47 s on 16 vCPUs (AMD EPYC).", "phonopy, phonon spectrum and thermal properties from given force constants (10 atoms): 6 s on 4 vCPUs (Intel Xeon).", "phonopy, phonon density of states from given force constants (10 atoms): 3 s on 4 vCPUs (AMD EPYC).", "phonopy, phonon dispersion from given force constants (10 atoms): 2 s on 4 vCPUs (AMD EPYC).", "Together these used 17 vCPU-hours."]}}